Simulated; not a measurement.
{"formula": "HfPdAg", "space_group": "C2/m", "property": "Bader charges", "method": {"name": "r²SCAN, with Bader's analysis of the density", "program": "our DFT code", "known_error": "In our tests on over 100 crystals, our DFT code's and VASP's mean charges of an element differed by 0.01 e in the median, and by about 0.3 e at most, in perchlorates, where our DFT code's match a calculation with all the electrons."}, "notes": ["A Bader charge is not an oxidation state: in a salt it's usually smaller, and in an alloy it also counts how the atoms share the space.", "Our own script averages the atoms' charges, and gives any maximum of the density on a bond between two like atoms of a non-metal or metalloid to those atoms.", "Electrons between the atoms, as in an electride, count as an atom's unless the density has a maximum there.", "The values leave out spin–orbit coupling."], "caution": "The crystal's structure or ground state is in some doubt; see the notes after the results.", "values": {"mean_charges_e": {"Hf": 1.73, "Pd": -1.04, "Ag": -0.68}, "mean_basin_volumes_Å3": {"Hf": 13.6, "Pd": 19.6, "Ag": 19.6}}, "structure": {"cell": {"a": 9.38, "b": 3.442, "c": 7.07, "beta": 112.23}, "sites": [["Hf", "4i", 0.0077, 0, 0.2706], ["Pd", "4i", 0.3359, 0, 0.4127], ["Ag", "4i", 0.3343, 0, 0.9215]], "relaxed_in": "r²SCAN", "starting_structure": "a calculated one from the Alexandria database"}, "ground_state": {"method": "r²SCAN", "program": "our DFT code", "energy_above_hull_meV_per_atom": 6, "magnetic_order": "none"}, "notes_on_the_results": {"notes": ["The remaining notes are on the crystal's structure and ground state.", "The crystal lies 6 meV per atom above another structure of this formula, one from OQMD in space group Cmcm."]}, "run_times": {"this_property": ["Our DFT code, r²SCAN single point with Bader charges (6 atoms, 864 k-points): 75 s on 4 vCPUs (Intel Xeon)."]}}